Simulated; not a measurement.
{"material": "amorphous Sn₇₇Zn₂₃ oxide", "nominal_atomic_percent": {"O": 63.9, "Sn": 27.8, "Zn": 8.3}, "how_its_cells_were_made": "The learned potential PET-MAD-S 1.6 cooled 6 melts of about 101 atoms (starting temperature 3400 to 3600 K) at 74 to 220 K/ps, with its pressure corrected to DFT's, to 45% of their starting temperature, and then to 300 K in a few ps. VASP, in r²SCAN+rVV10 without spin, then relaxed each glass's atoms and volume at 0 K. Springs kept the hot anions from pairing. So fast a quench leaves more disorder than a real glass has, and the composition may really crystallise or unmix.", "cell": "Number 5 of 6. One cell's values scatter about the glass's.", "atoms_in_the_cell": {"O": 65, "Sn": 28, "Zn": 9}, "structure": {"method": "A learned potential's quench, last relaxed in r²SCAN+rVV10 by our DFT code.", "cubic_cell_side_angstrom": 10.928, "positions_angstrom": {"O": [[8.59, 9.64, 5.76], [7.03, 2.57, 1.52], [7.02, 8.17, 0.58], [10.63, 1.18, 5.42], [3.75, 10.36, 7.5], [2.17, 2.06, 8.07], [8.77, 3.98, 9.18], [10.17, 1.52, 8.08], [1.56, 2.45, 10.79], [2.77, 1.12, 2.35], [1.55, 9.65, 2.52], [6.09, 5.89, 8.58], [5.11, 0.29, 0.38], [6.37, 4.59, 10.83], [7.09, 7.87, 7.54], [10.03, 7.79, 2.82], [3.57, 4.59, 7.88], [5.94, 2.35, 4.76], [1.43, 6.46, 7.63], [0.51, 4.68, 9.58], [6.97, 9.75, 9.37], [7.73, 5.99, 5.22], [5.83, 4.5, 6.3], [10.14, 0.07, 2.6], [5.88, 9.87, 5.94], [0.8, 2.52, 3.63], [10.83, 9.5, 5.03], [4.03, 3.2, 1.85], [7.43, 8.65, 3.1], [7.54, 0.86, 6.81], [5.4, 7.04, 4.65], [8.78, 2.98, 3.78], [7.99, 1.37, 9.81], [2.47, 0.08, 10.28], [6.31, 2.77, 8.41], [9.81, 8.92, 0.25], [8.74, 3.45, 6.34], [4.33, 8.93, 1.63], [2.35, 7.95, 9.97], [2.33, 6.98, 2.1], [1.48, 6.83, 4.54], [2.38, 10.8, 4.79], [3.32, 4.77, 4.35], [4.78, 8.1, 9.83], [10.46, 5.16, 4.31], [3.72, 5.6, 10.25], [9.7, 6.39, 7.1], [7.91, 10.85, 1.11], [6.23, 4.71, 3.51], [3.16, 2.33, 5.35], [3.43, 8.56, 4.32], [9.26, 9.83, 8.27], [0.67, 4.03, 6.43], [4.44, 2.57, 10.1], [7.98, 0.33, 3.75], [10.62, 0.31, 10.65], [9.68, 2.87, 0.99], [10.54, 5.86, 0.97], [5.35, 10.75, 3.24], [4.87, 6.24, 1.97], [8.6, 6.77, 9.94], [4.24, 7.27, 7.0], [1.09, 10.61, 7.59], [7.95, 5.91, 1.94], [1.52, 4.45, 2.12]], "Sn": [[3.67, 7.28, 0.53], [10.22, 10.67, 6.7], [6.11, 6.43, 6.55], [0.91, 1.03, 9.28], [6.7, 7.62, 9.56], [6.43, 0.52, 4.91], [7.27, 3.84, 4.99], [6.98, 6.67, 3.46], [8.97, 7.3, 1.0], [3.66, 6.62, 3.66], [6.2, 9.85, 1.52], [2.69, 3.08, 3.39], [0.5, 6.17, 2.78], [9.18, 9.52, 3.8], [8.28, 2.37, 8.02], [10.39, 3.14, 5.04], [8.82, 10.45, 10.2], [3.39, 1.55, 0.47], [9.8, 5.61, 8.86], [7.37, 9.82, 7.35], [5.15, 4.22, 9.22], [0.38, 5.97, 6.02], [5.75, 4.17, 1.7], [8.65, 1.58, 2.27], [3.15, 6.63, 8.56], [3.41, 10.2, 3.01], [0.39, 3.91, 0.56], [2.57, 0.78, 6.58]], "Zn": [[0.31, 10.0, 1.12], [6.04, 1.35, 9.96], [8.03, 3.37, 10.88], [1.69, 3.92, 8.12], [4.05, 3.87, 6.05], [1.46, 8.79, 4.37], [3.41, 9.63, 9.32], [0.74, 0.54, 3.77], [4.15, 9.0, 6.13]]}}, "density": {"method": "The volume that VASP's r²SCAN+rVV10 gave after the learned potential's quench.", "known_error": "It was 4% from the measured density (root mean square) in 45 oxide glasses and dense films.", "g_per_cm3": 6.3}, "thermal_conductivity": {"method": "Calculated by the harmonic theory of Allen and Feldman, in r²SCAN+rVV10 without spin, by our plane-wave PAW DFT code. That relaxed the cell's atoms again at its volume, to 0.003 eV/Å, and found its force constants by perturbation theory, at 500 eV and Γ. They were interpolated to 4×4×4 wavevectors, with the long-ranged forces of the Born charges. A mode's diffusivity sums its couplings to the others by the heat flux, and we gave that sum's delta function a Gaussian's standard deviation of 1 meV, which is four spacings of the lower half of the modes. The modes have Bose–Einstein statistics, and the structure is frozen at every temperature. Anharmonicity, the long free paths of sound waves, any electrons' heat and a film's interfaces are left out.", "known_error": "It usually reads low, and it failed its check on films. For about 55 bulk oxide glasses at room temperature, it gave a median 0.8 of the measured value, and 0.65 to 1.1 for eight in ten. About a quarter of those were measured as diffusivities, which we multiplied by our own heat capacities. For 19 oxide and nitride films the median was 0.8 too, but that range was 0.5 to 1.6, and it predicted the changes between one laboratory's films no better than assuming none. In–Zn and In–Ga–Zn oxides read 0.45 to 0.75, and no oxide of Hf or Zr could be checked. Other temperatures are nearly unchecked, and the cold values can be much lower still, as Si₃N₄'s was at 100 K.", "at_300_k_w_per_m_k": 0.815, "along_x_y_and_z_at_300_k_w_per_m_k": [0.744, 0.809, 0.893], "by_temperature_w_per_m_k": {"100 K": 0.443, "150 K": 0.59, "200 K": 0.692, "250 K": 0.765, "300 K": 0.815, "400 K": 0.878, "500 K": 0.912, "600 K": 0.933}}, "dielectric_response": {"method": "Perturbation theory in r²SCAN+rVV10 by our DFT code, on a shifted 2×2×2 mesh, with the ions' part from the harmonic modes at Γ. One soft mode can dominate that part in a cell.", "known_error": "These weren't themselves checked against measurements. In 356 oxide cells both constants were a median 2% above those of a method in VASP, whose static constant erred by about 25% against measured oxides. That one was 1.6 to 1.8 times too high for five of nine films with much La or Zr, and only 0.4 to 0.6 of the four highest measured constants, those of Nb₂O₅, SrTa₂O₆, LaLuO₃ and a bismuth borate.", "electronic_dielectric_constant": 4.24, "static_dielectric_constant": 13.7, "mean_born_charges_e": {"O": -2.05, "Sn": 4.06, "Zn": 2.19}}, "notes_on_the_results": {"remarks": ["1 of the 6 melts showed Bragg peaks at first, and ended amorphous only when cooled again, faster."]}, "run_times": ["r²SCAN+rVV10 relaxation, perturbation theory with a field and Allen–Feldman sums in our DFT code (102 atoms): 756 s on 16 vCPUs (AMD EPYC)."]}